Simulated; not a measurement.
{"formula": "C9H8O4S", "space_group": "P-1", "property": "band gap under pressure", "method": {"name": "r²SCAN+rVV10, from cells of slightly less and more volume with the shape and atoms relaxed, at 0 K", "program": "dft", "known_error": "In our tests of r²SCAN on nine mostly stiff crystals without moments, the gap's dE/d ln V was on average 1.0 eV from the measured one and its dE/dP 7 meV per GPa, though a soft crystal's error per GPa can be many times that."}, "notes": ["Its molecules, chains or layers are only weakly bound to one another, so the modulus, and any slope per GPa, is rough.", "The remaining notes are on the crystal's structure and ground state.", "In a crystal of molecules, the gap in r²SCAN+rVV10 was typically 35 to 45% narrower than by G₀W₀ in our tests."], "caution": "Some of these results are doubtful; see the notes after them.", "values": {"gap_slope_with_pressure_meV_per_GPa": -65.3, "gap_slope_with_log_volume_eV": 0.95, "least_direct_gap_slope_with_log_volume_eV": 0.96, "hydrostatic_bulk_modulus_GPa": 14.5}, "structure": {"cell": {"a": 4.93, "b": 9.193, "c": 10.487, "alpha": 69.69, "beta": 80.23, "gamma": 78.25}, "sites": [["C", "2i", 0.0872, 0.4215, 0.276], ["C", "2i", 0.0892, 0.2974, 0.7901], ["C", "2i", 0.0874, 0.7147, 0.2957], ["C", "2i", 0.0865, 0.4475, 0.8001], ["C", "2i", 0.2469, 0.9794, 0.8264], ["C", "2i", 0.2593, 0.4361, 0.3607], ["C", "2i", 0.2587, 0.584, 0.369], ["C", "2i", 0.2612, 0.4692, 0.8898], ["C", "2i", 0.3555, 0.9956, 0.6797], ["H", "2i", 0.0314, 0.9586, 0.8485], ["H", "2i", 0.0823, 0.3081, 0.2672], ["H", "2i", 0.102, 0.8265, 0.3043], ["H", "2i", 0.3718, 0.8754, 0.8904], ["H", "2i", 0.3023, 0.9407, 0.5266], ["H", "2i", 0.3931, 0.3339, 0.4188], ["H", "2i", 0.3944, 0.6006, 0.4322], ["H", "2i", 0.3697, 0.6166, 0.9539], ["O", "2i", 0.2136, 0.933, 0.6228], ["O", "2i", 0.2356, 0.6136, 0.8922], ["O", "2i", 0.4204, 0.3594, 0.9597], ["O", "2i", 0.4394, 0.9419, 0.3789], ["S", "2i", 0.307, 0.1321, 0.884]], "relaxed_in": "r²SCAN+rVV10", "starting_structure": "a measured one from the Crystallography Open Database"}, "ground_state": {"method": "r²SCAN+rVV10", "program": "dft", "energy_above_hull_meV_per_atom": 179, "band_gap_eV": 2.59, "magnetic_order": "none"}, "notes_on_the_results": {"notes": ["With 2% less and more volume (steps of 0.02 in ln V), and the shape and atoms relaxed, the pressure changes by +0.32 and −0.26 GPa, which is a bulk modulus of 14.5 GPa. Each 1% of volume changes a by 0.55%, b by 0.27% and c by 0.05%, and the angles too.", "The r²SCAN+rVV10 gap changes by −19 meV when squeezed and by +19 meV when stretched, so dE/d ln V is 0.95 eV and dE/dP is −65.3 meV per GPa.", "The gap stays direct, so the least direct gap has nearly the same slope.", "A slope of under 1 eV in the volume is within the method's error, so even its sign is unsure.", "The remaining notes are on the crystal's structure and ground state.", "Its volume ends 7% smaller than in the measured structure from which it began. The calculation leaves out thermal and zero-point expansion."]}, "run_times": {"this_property": ["r²SCAN+rVV10 relaxation in a fixed cell, 11 runs (44 atoms, 96 k-points): from 12 s (1 step) to 79 s (8 steps) on 16 vCPUs, summing to 7.7 min.", "r²SCAN+rVV10 single point with band energies, 3 runs (44 atoms, 24 k-points, bands at 76 k-points): 11 to 32 s each on 16 vCPUs, summing to 68 s.", "Together these used 2.4 vCPU-hours."]}}